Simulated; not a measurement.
{"material": "amorphous Nb₀.₆Ti₀.₄O₂.₃ on 4H-SiC", "family": "amorphous insulators on GaN and silicon carbide", "design": {"channel": "4H-SiC", "host": "Nb", "guest": "Ti", "share": 0.4, "nitrogen": 0}, "what": "one cell of amorphous Nb₀.₆Ti₀.₄O₂.₃", "formula": "Nb18Ti12O69", "method": "Quenched from the melt with the learned potential PET-MAD, which also gave the vibrations, and relaxed with its cell in r²SCAN (our DFT code). The gap with vibrations is from one snapshot, so its difference from the gap at rest is noisy. A gap is at Γ. It passes over one filled level for every 20 anions, and up to as many empty ones that are spread over fewer than ten atoms. The optical permittivity is from r²SCAN in VASP.", "check_against_measurements": {"summary": "Barriers for holes were compared with 18 photoemission values from three groups, mostly of simple oxides on GaN. A change of insulator within one group's values was 0.63 eV off, against 1.03 eV for predicting no change, but among the metal oxides alone it was hardly better than predicting no change. Barriers for electrons failed the same check (1.6 eV off, no better than no change), and oxynitrides, the interface's own dipole and the other properties are unchecked.", "properties": {"barrier for holes": {"bar": "missed, with an error in a change of 0.63 eV, where 0.5 was allowed and predicting no change gives 1.03", "least_change_taken_as_resolved": "0.65 eV"}}, "failed": {"barrier for electrons": "an error in a change of 1.63 eV, against a bar of 0.50 and 1.60 for predicting no change"}}, "known_limit": "Against 12 measured cases on GaN and SiC, ten of this method's conduction edges were within about 0.8 eV, as often high as low. MgO's was about 3 eV too low, and that of an oxide of Al and Ti 1.5 eV too high. So a change in the barrier for electrons between insulators was no better than predicting none.", "caveats": ["By our own rule, a cell is partly crystallised if its cations' strongest Bragg peak is over half a perfect crystal's. Glassy ones have 0.15 to 0.4 of it, and some lie between.", "The hybrid's gaps of these glasses can miss those of real films by about 2 eV either way. Silica's is 9.9 eV against a measured 8.9 (Afanas'ev and Stesmans, 2000), and MgO's barriers on GaN are 2.3 eV for holes and 0.1 for electrons, against a measured 1.2 and 2.8 (Supardan and colleagues, 2019)."], "quench_ps": 14.4, "partly_crystallised": false, "density_g_cm3": 3.752, "optical_permittivity_zz": 4.484, "gap_ev": {"r2scan": 3.35, "hse06": 4.407, "dielectric_dependent_pbe0": 4.922, "dielectric_dependent_pbe0_with_vibrations": 4.729}, "cations": {"Nb": {"anions_around": 5.444, "median_bond_angstrom": 1.949}, "Ti": {"anions_around": 5.083, "median_bond_angstrom": 1.881}}, "largest_force_left_ev_angstrom": 0.047, "structure_from_learned_potential": {"lattice_angstrom": [[11.475, 0.0, 0.0], [0.0, 11.475, 0.0], [0.0, 0.0, 11.475]], "sites_fractional": [["Nb", 0.8103, 0.0114, 0.0347], ["Nb", 0.4485, 0.8345, 0.6294], ["Nb", 0.5855, 0.4003, 0.7673], ["Ti", 0.0606, 0.2434, 0.6981], ["Ti", 0.2126, 0.4127, 0.262], ["O", 0.0625, 0.3054, 0.5495], ["O", 0.1087, 0.1032, 0.637], ["Nb", 0.158, 0.8776, 0.1757], ["O", 0.0174, 0.6933, 0.7749], ["O", 0.1373, 0.3095, 0.1759], ["O", 0.1724, 0.9287, 0.0266], ["O", 0.9884, 0.0729, 0.0444], ["O", 0.0113, 0.1544, 0.8283], ["Nb", 0.6026, 0.0416, 0.413], ["O", 0.2437, 0.1753, 0.3692], ["O", 0.5955, 0.2324, 0.1918], ["O", 0.3748, 0.3296, 0.2589], ["O", 0.0777, 0.9813, 0.2751], ["O", 0.7125, 0.3496, 0.8703], ["O", 0.1985, 0.2998, 0.7619], ["O", 0.9009, 0.8452, 0.6365], ["O", 0.8624, 0.5415, 0.954], ["Nb", 0.9184, 0.8266, 0.8042], ["O", 0.6537, 0.3288, 0.6346], ["Ti", 0.8011, 0.3972, 0.6132], ["O", 0.4064, 0.6301, 0.0246], ["Ti", 0.1074, 0.5724, 0.7456], ["Ti", 0.5596, 0.5844, 0.0177], ["O", 0.8519, 0.6183, 0.181], ["O", 0.4948, 0.1711, 0.4153], ["O", 0.9145, 0.8659, 0.3862], ["O", 0.7244, 0.9509, 0.492], ["O", 0.0609, 0.9216, 0.8149], ["O", 0.5047, 0.949, 0.5222], ["O", 0.5794, 0.5787, 0.1965], ["Ti", 0.026, 0.2307, 0.0945], ["Ti", 0.8771, 0.7781, 0.2656], ["O", 0.6464, 0.9677, 0.0349], ["O", 0.8297, 0.6703, 0.3973], ["O", 0.7748, 0.7393, 0.8057], ["Ti", 0.2062, 0.0258, 0.3629], ["O", 0.4714, 0.797, 0.1794], ["O", 0.4072, 0.6048, 0.3627], ["O", 0.4518, 0.3201, 0.8049], ["Nb", 0.4687, 0.2984, 0.126], ["Nb", 0.765, 0.246, 0.2383], ["Ti", 0.261, 0.5492, 0.9846], ["O", 0.8401, 0.9639, 0.8814], ["Nb", 0.6228, 0.8436, 0.1425], ["O", 0.8935, 0.4462, 0.4904], ["O", 0.0196, 0.7649, 0.1824], ["Nb", 0.9565, 0.6401, 0.0526], ["O", 0.4105, 0.6952, 0.5614], ["O", 0.7311, 0.1583, 0.3693], ["O", 0.0221, 0.4521, 0.7985], ["O", 0.7514, 0.4102, 0.2636], ["O", 0.6427, 0.7238, 0.0328], ["Ti", 0.2531, 0.0469, 0.6398], ["Ti", 0.4848, 0.5514, 0.5093], ["O", 0.1129, 0.5586, 0.5828], ["O", 0.2877, 0.5214, 0.1655], ["O", 0.7769, 0.5096, 0.7173], ["O", 0.9347, 0.7736, 0.9726], ["O", 0.6266, 0.5443, 0.4307], ["O", 0.9411, 0.3218, 0.9935], ["Nb", 0.3839, 0.6559, 0.2163], ["O", 0.8896, 0.3063, 0.7089], ["Nb", 0.062, 0.4495, 0.4733], ["O", 0.328, 0.9076, 0.7028], ["O", 0.2551, 0.0866, 0.8259], ["O", 0.4324, 0.4048, 0.5074], ["O", 0.2862, 0.3975, 0.9685], ["O", 0.598, 0.556, 0.8656], ["O", 0.8185, 0.8993, 0.1554], ["O", 0.2897, 0.9529, 0.2537], ["O", 0.2463, 0.7384, 0.217], ["O", 0.9281, 0.2353, 0.2257], ["O", 0.239, 0.964, 0.5042], ["Nb", 0.8082, 0.8132, 0.5088], ["Nb", 0.1068, 0.0485, 0.9059], ["Nb", 0.3606, 0.263, 0.4514], ["O", 0.7735, 0.1605, 0.0868], ["O", 0.6997, 0.7597, 0.2678], ["O", 0.0778, 0.4941, 0.3154], ["O", 0.5885, 0.9737, 0.2764], ["O", 0.2281, 0.3882, 0.4236], ["O", 0.5321, 0.4223, 0.0452], ["O", 0.3362, 0.1775, 0.5887], ["Nb", 0.8722, 0.4005, 0.8692], ["Nb", 0.2958, 0.2508, 0.8878], ["O", 0.5468, 0.5359, 0.6623], ["Nb", 0.712, 0.5734, 0.2963], ["O", 0.1684, 0.1995, 0.9904], ["Ti", 0.6591, 0.6654, 0.734], ["O", 0.4089, 0.199, 0.0125], ["O", 0.6937, 0.718, 0.5844], ["O", 0.241, 0.5884, 0.8328], ["O", 0.1061, 0.5818, 0.0291], ["O", 0.5458, 0.7826, 0.7484]]}, "structure_after_r2scan": {"lattice_angstrom": [[11.239, -0.363, 0.026], [-0.363, 11.523, 0.022], [0.026, 0.022, 11.462]], "sites_fractional": [["Nb", 0.8248, 0.0124, 0.0456], ["Nb", 0.449, 0.8335, 0.6358], ["Nb", 0.5845, 0.4097, 0.7521], ["Ti", 0.041, 0.2332, 0.6876], ["Ti", 0.2274, 0.3964, 0.273], ["O", 0.0153, 0.2917, 0.5371], ["O", 0.089, 0.1027, 0.623], ["Nb", 0.1675, 0.8608, 0.1603], ["O", 0.0412, 0.7173, 0.7118], ["O", 0.1548, 0.2925, 0.1822], ["O", 0.1703, 0.9428, 0.0238], ["O", 0.9962, 0.0906, 0.0671], ["O", 0.9902, 0.1446, 0.8211], ["Nb", 0.6056, 0.0422, 0.412], ["O", 0.2725, 0.133, 0.363], ["O", 0.5936, 0.2263, 0.1798], ["O", 0.3875, 0.328, 0.2734], ["O", 0.0906, 0.9669, 0.2611], ["O", 0.6969, 0.3522, 0.8626], ["O", 0.1748, 0.3089, 0.7486], ["O", 0.9, 0.8788, 0.6425], ["O", 0.8347, 0.5362, 0.9768], ["Nb", 0.9521, 0.8232, 0.7966], ["O", 0.6546, 0.3399, 0.6217], ["Ti", 0.8106, 0.4087, 0.6124], ["O", 0.4174, 0.6243, 0.0166], ["Ti", 0.1161, 0.5877, 0.7415], ["Ti", 0.5684, 0.5844, 0.014], ["O", 0.8414, 0.6218, 0.1879], ["O", 0.5074, 0.1693, 0.4341], ["O", 0.9359, 0.8546, 0.3916], ["O", 0.7367, 0.9613, 0.4815], ["O", 0.0976, 0.9392, 0.7825], ["O", 0.5088, 0.9369, 0.5151], ["O", 0.5586, 0.5874, 0.2043], ["Ti", 0.026, 0.2475, 0.0941], ["Ti", 0.8755, 0.774, 0.2687], ["O", 0.6634, 0.96, 0.0198], ["O", 0.8186, 0.673, 0.4004], ["O", 0.7957, 0.7482, 0.8054], ["Ti", 0.207, 0.9881, 0.371], ["O", 0.4698, 0.7992, 0.1724], ["O", 0.38, 0.6079, 0.3657], ["O", 0.4408, 0.3269, 0.7912], ["Nb", 0.4669, 0.3031, 0.1299], ["Nb", 0.7601, 0.2587, 0.2404], ["Ti", 0.252, 0.5591, 0.9948], ["O", 0.9157, 0.9496, 0.9161], ["Nb", 0.6253, 0.8468, 0.1431], ["O", 0.9051, 0.4755, 0.496], ["O", 0.0174, 0.759, 0.1731], ["Nb", 0.9584, 0.6263, 0.0569], ["O", 0.3939, 0.6926, 0.5762], ["O", 0.7397, 0.1684, 0.3703], ["O", 0.0041, 0.4984, 0.8117], ["O", 0.7276, 0.4185, 0.2752], ["O", 0.656, 0.7256, 0.0403], ["Ti", 0.2109, 0.0143, 0.66], ["Ti", 0.4598, 0.5504, 0.5152], ["O", 0.147, 0.5264, 0.5936], ["O", 0.3048, 0.5024, 0.1628], ["O", 0.7741, 0.5162, 0.715], ["O", 0.9907, 0.7339, 0.9406], ["O", 0.602, 0.5547, 0.4343], ["O", 0.936, 0.3224, 0.9798], ["Nb", 0.3878, 0.6471, 0.2119], ["O", 0.8868, 0.3205, 0.72], ["Nb", 0.0699, 0.4368, 0.4777], ["O", 0.3364, 0.9092, 0.7104], ["O", 0.246, 0.1043, 0.8248], ["O", 0.4165, 0.399, 0.5212], ["O", 0.2723, 0.4177, 0.9425], ["O", 0.603, 0.5597, 0.8605], ["O", 0.828, 0.9059, 0.1652], ["O", 0.2902, 0.8957, 0.2773], ["O", 0.2479, 0.7144, 0.139], ["O", 0.9245, 0.2871, 0.2196], ["O", 0.2025, 0.9351, 0.5228], ["Nb", 0.8167, 0.8303, 0.5124], ["Nb", 0.0899, 0.0595, 0.9119], ["Nb", 0.3588, 0.239, 0.4673], ["O", 0.7829, 0.1538, 0.1032], ["O", 0.6966, 0.7668, 0.2727], ["O", 0.1037, 0.4888, 0.3241], ["O", 0.5924, 0.9808, 0.27], ["O", 0.217, 0.3436, 0.4299], ["O", 0.5445, 0.4259, 0.052], ["O", 0.3206, 0.1549, 0.5964], ["Nb", 0.8613, 0.41, 0.8729], ["Nb", 0.2883, 0.2674, 0.8686], ["O", 0.5439, 0.5472, 0.6603], ["Nb", 0.6987, 0.5789, 0.3049], ["O", 0.1495, 0.2161, 0.9734], ["Ti", 0.6641, 0.676, 0.7369], ["O", 0.3853, 0.2242, 0.0114], ["O", 0.7004, 0.729, 0.588], ["O", 0.2261, 0.6252, 0.8538], ["O", 0.0887, 0.5401, 0.0564], ["O", 0.5523, 0.7857, 0.7534]]}, "run_times": ["r²SCAN and HSE06 on the channel's crystal in our DFT code (8 atoms): 8 s on 16 vCPUs (Intel Xeon).", "melt, quench and vibrations of the glass with PET-MAD, 6 runs (99 atoms): 2,162 to 2,311 s each on 4 vCPUs (AMD EPYC).", "r²SCAN relaxation of the glass in our DFT code, 6 runs (99 atoms): 244 to 879 s each on 16 vCPUs (Intel Xeon).", "levels of the glass in our DFT code, once with HSE06 and twice with dielectric-dependent PBE0, 6 runs (99 atoms): 373 to 665 s each on 16 vCPUs (Intel Xeon).", "melt and quench of the insulator on the channel with PET-MAD, 10 runs (279 atoms): 1,101 to 1,541 s each on 16 vCPUs (AMD EPYC).", "r²SCAN relaxation of the stack in our DFT code, 10 runs (375 atoms): 203 to 591 s each on 16 vCPUs (Intel Xeon)."]}